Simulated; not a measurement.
{"formula": "Sr2Ti6O13", "space_group": "C2/m", "property": "Bader charges", "method": {"name": "r²SCAN+U (U = 1.4 eV on Ti), with Bader's analysis of the density", "program": "our DFT code", "known_error": "In our tests on over 100 crystals, our DFT code's and VASP's mean charges of an element differed by 0.01 e in the median, and by about 0.3 e at most, in perchlorates, where our DFT code's match a calculation with all the electrons."}, "notes": ["Sites are numbered by element in the order of the structure's list, and are given only where an element's atoms differ by 0.05 e or more.", "A Bader charge is not an oxidation state: in a salt it's usually smaller, and in an alloy it also counts how the atoms share the space.", "Our own script averages the atoms' charges, and gives any maximum of the density on a bond between two like atoms of a non-metal or metalloid to those atoms.", "The remaining notes are on the crystal's structure and ground state.", "r²SCAN+U can choose the wrong magnetic order, or give one to a crystal that really has none.", "A U can give moments to a compound with one d electron that really has none, as it does the metal SrVO₃, and VO₂, whose ions really pair."], "values": {"mean_charges_e": {"Sr": 1.69, "Ti": 2.25, "O": -1.3}, "charges_of_unlike_sites_e": {"Ti1": 2.31, "Ti2": 2.33, "Ti3": 2.11, "O1": -1.28, "O2": -1.28, "O3": -1.25, "O4": -1.28, "O5": -1.35, "O6": -1.32, "O7": -1.32}, "mean_basin_volumes_Å3": {"Sr": 17.7, "Ti": 7.2, "O": 13.8}}, "structure": {"cell": {"a": 14.824, "b": 3.894, "c": 9.111, "beta": 98.34}, "sites": [["Sr", "4i", 0.4514, 0, 0.2213], ["Ti", "4i", 0.1209, 0, 0.0982], ["Ti", "4i", 0.1644, 0, 0.4435], ["Ti", "4i", 0.2446, 0, 0.7745], ["O", "2a", 0, 0, 0], ["O", "4i", 0.0647, 0, 0.2996], ["O", "4i", 0.1249, 0, 0.6205], ["O", "4i", 0.1656, 0, 0.9153], ["O", "4i", 0.2362, 0, 0.2494], ["O", "4i", 0.3006, 0, 0.5692], ["O", "4i", 0.376, 0, 0.8862]], "relaxed_in": "r²SCAN+U (U = 1.4 eV on Ti)", "starting_structure": "a measured one from the Crystallography Open Database"}, "ground_state": {"method": "r²SCAN+U", "program": "our DFT code", "energy_above_hull_meV_per_atom": 14, "magnetic_order": "antiferromagnetic"}, "run_times": {"this_property": ["Our DFT code, r²SCAN+U single point with Bader charges (42 atoms, 80 k-points, spin-polarised): 61 s on 16 vCPUs (AMD EPYC)."]}}